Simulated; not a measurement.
{"formula": "TlNO2", "space_group": "P3_121", "property": "elastic stiffness", "method": {"name": "r²SCAN, from the stresses under strains of about 1% with the atoms relaxed, at 0 K", "program": "dft", "known_error": "In our tests of r²SCAN on semiconductors and insulators without moments, the bulk modulus was typically 6% from the measured one (167 crystals), and the shear modulus 4%, mostly too high (57)."}, "notes": ["The constants are the independent ones, in Voigt's notation, with x along a and y in the plane of a and b.", "The first three moduli are a polycrystal's, as Hill's means of Reuss's and Voigt's bounds, and they give the sound speeds and the Debye temperature. The hydrostatic bulk modulus is a single crystal's, in the limit of zero pressure. The minimum conductivity is Cahill's estimate of what vibrations alone would carry in the same solid fully disordered, at high temperature, and isn't the crystal's.", "An elastically stable crystal can still have unstable vibrations.", "The values leave out spin–orbit coupling.", "The remaining notes are on the crystal's structure and ground state.", "The gap in r²SCAN is typically 20 to 30% too narrow, by our tests."], "values": {"bulk_modulus_GPa": 26.5, "shear_modulus_GPa": 10.0, "young_modulus_GPa": 26.7, "poisson_ratio": 0.33, "elastically_stable": true, "elastic_constants_GPa": {"C11": 40.3, "C12": 19.6, "C13": 18.9, "C33": 42.9, "C44": 9.0, "C14": 0.0}, "density_g_per_cm3": 6.34, "hydrostatic_bulk_modulus_GPa": 26.5, "bulk_modulus_bounds_GPa": [26.5, 26.5], "shear_modulus_bounds_GPa": [10.0, 10.1], "universal_anisotropy_index": 0.07, "bulk_over_shear_modulus": 2.64, "young_moduli_along_x_y_z_GPa": [28.0, 28.0, 31.0], "linear_compressibilities_along_x_y_z_per_TPa": [12.9, 12.9, 11.9], "longitudinal_sound_speed_km_per_s": 2.51, "transverse_sound_speed_km_per_s": 1.26, "mean_sound_speed_km_per_s": 1.41, "debye_temperature_K": 165, "minimum_lattice_thermal_conductivity_W_per_m_K": 0.43}, "measured": ["Measured on TlNO2 (Pm-3m): density 5.7 g/cm³ (298 K)."], "structure": {"cell": {"a": 5.564, "c": 7.343}, "sites": [["Tl", "3a", 0.2953, 0, "1/3"], ["N", "3b", 0.3103, 0, "5/6"], ["O", "6c", 0.123, 0.4933, 0.0475]], "relaxed_in": "r²SCAN", "starting_structure": "a calculated one from the Materials Project"}, "ground_state": {"method": "r²SCAN", "program": "dft", "energy_above_hull_meV_per_atom": 143, "magnetic_order": "none"}, "run_times": {"this_property": ["r²SCAN relaxation in a fixed cell for the elastic constants, 4 runs (12 atoms, 108 k-points): from 12 s (6 steps) to 21 s (7 steps) on 16 vCPUs (AMD EPYC), summing to 67 s.", "r²SCAN relaxation in a fixed cell for the elastic constants (12 atoms, 108 k-points, 1 step): 13 s on 4 vCPUs (AMD EPYC).", "Together these used 19 vCPU-minutes."]}}